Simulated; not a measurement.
{"formula": "LiMg4Ru2H13", "space_group": "P6_3/mmc", "property": "band gap", "method": {"name": "HSE06, without phonons or spin–orbit coupling, but for the values that name the coupling", "program": "dft"}, "notes": ["If this gap lies between the filled and the empty d levels of Ru, excitations within that shell can absorb light far below it."], "structure": {"cell": {"a": 4.673, "c": 18.259}, "sites": [["Li", "2c", "1/3", "2/3", 0.25], ["Mg", "4e", 0, 0, 0.149], ["Mg", "4f", "1/3", "2/3", 0.5526], ["Ru", "4f", "1/3", "2/3", 0.1044], ["H", "2b", 0, 0, 0.25], ["H", "12k", 0.1653, 0.3306, 0.0515], ["H", "12k", 0.5007, 1.0014, 0.6596]], "relaxed_in": "r²SCAN", "starting_structure": "a calculated one from the Materials Cloud three-dimensional crystals database, as copied in the data set Massive Atomic Diversity"}, "values": {"band_gap_eV": 4.53, "gap_type": "direct", "valence_top_at": "M", "conduction_bottom_at": "M", "least_direct_gap_eV": 4.53, "band_gap_with_spin_orbit_eV": 4.5}, "ground_state": {"method": "r²SCAN", "program": "dft", "energy_above_hull_meV_per_atom": 0, "band_gap_eV": 3.51, "magnetic_order": "none"}, "notes_on_the_results": {"notes": ["The gap with spin–orbit coupling is HSE06's, less the 0.03 eV that the coupling takes from the gap in r²SCAN on this structure."], "on_the_method": {"known_error": "In our tests on 13 compounds of Ru, Rh or Os without moments, to which it gave under 2.3 eV, HSE06's gap was always wider than the measured one, by 0.35 eV on average."}}, "run_times": {"this_property": ["HSE06 single point with band energies (40 atoms, 16 k-points, bands at 4 k-points): 24 s on 16 vCPUs (AMD EPYC).", "r²SCAN+SOC single point with band energies (40 atoms, 50 k-points, with a search for the band edges over many further k-points): 17 s on 16 vCPUs (AMD EPYC).", "Together these used 11 vCPU-minutes.", "Of these, the runs added for a study of the band edges with spin–orbit coupling (methods run: r²SCAN+SOC) used 4.5 vCPU-minutes.", "A calculation may also rest on runs that weren't added for it."]}}